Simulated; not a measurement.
{"formula": "NaAuF4", "space_group": "I4/mcm", "property": "lattice thermal conductivity", "of": {"temperature_K": 300}, "method": {"name": "the phonons' Boltzmann equation with three-phonon, four-phonon and isotope scattering, and wave-like tunnelling between branches, on forces from r²SCAN", "program": "The DFT code, phono3py 4.13 and FourPhonon 1.3, with our own scripts for the force constants", "known_error": "In our test of r²SCAN near 300 K on 7 crystals with such strongly damped phonons, it was typically a factor of 1.4 from the measured value, and mostly too low."}, "notes": ["The conductivity is a mean over directions, for the perfect lattice as it is at 0 K, whether or not that survives to this temperature.", "The force constants were fitted to the forces in 76 randomly displaced supercells, with Born charges found by perturbation theory with r²SCAN.", "The strongest bonds set the cubic forces' share, which says little of a loosely held atom.", "The carriers' medians are weighted by the heat that each mode carries, and that of the free path needn't be the product of the other two. These medians follow whichever modes still carry the heat, so more scattering can raise them.", "Branches are counted from the lowest at each wavevector.", "The phonons' mesh has 810 wavevectors, and a listed mode's share of the heat is that of all its equivalent wavevectors together. The modes nearest Γ also stand for the longer waves that the mesh misses, so their shares, and those of the lowest frequencies, depend on the mesh. The four-phonon rates are sampled at random, so the lifetime and share of a mode that is scattered mostly that way can be far off.", "Tunnelling between branches is in the conductivity, and is left out of the shares of the heat and of the medians.", "Wavevectors q are in the reciprocal axes of the conventional cell.", "The values leave out spin–orbit coupling.", "The remaining notes are on the crystal's structure and ground state.", "In our tests on compounds of Rh, Ir, Pd, Pt or Au with oxygen or a halogen, the gap in r²SCAN was typically 30 to 50% narrower than HSE06's, which may itself be too wide."], "caution": "Some of these results are doubtful; see the notes after them.", "structure": {"cell": {"a": 5.614, "c": 10.438}, "sites": [["Na", "4a", 0, 0, 0.25], ["Au", "4d", 0, 0.5, 0], ["F", "16l", 0.1736, 0.6736, 0.1305]], "relaxed_in": "r²SCAN", "starting_structure": "a measured one from the Crystallography Open Database"}, "values": {"conductivity_W_per_m_K": 1.5, "conductivity_by_axis_W_per_m_K": {"a": 1.5, "b": 1.5, "c": 1.7}, "isotopically_pure_conductivity_W_per_m_K": 1.5, "conductivity_in_100_nm_grains_W_per_m_K": 1.3, "conductivity_by_axis_within_one_100_nm_grain_W_per_m_K": {"a": 1.3, "b": 1.3, "c": 1.4}, "frequency_below_which_heat_is_carried_in_100_nm_grains_cm-1": {"50%": 48, "90%": 249}, "percent_of_heat_by_the_lowest_three_branches_in_100_nm_grains": 67, "lattice_thermal_diffusivity_mm2_per_s": 0.6, "isochoric_heat_capacity_MJ_per_m3_K": 2.58, "heat_carriers": {"median_free_path_nm": 8.7, "median_speed_km_per_s": 1.7, "median_lifetime_ps": 4.8, "percent_of_heat_capacity_that_carries_half_the_heat": 1.6}, "frequency_below_which_heat_is_carried_cm-1": {"50%": 46, "90%": 230}, "percent_of_heat_by_frequency_cm-1": {"0 to 100": 81, "100 to 200": 7, "200 to 300": 5, "300 to 400": 0, "400 to 500": 0, "500 to 600": 5, "over 600": 1}, "percent_of_heat_by_branch": {"1": 22, "2": 26, "3": 23, "4": 3, "5": 3, "6": 2, "7 to 36": 20}, "modes_that_carry_the_most_heat": [{"branch": 3, "at": "q = (1/9, 0, 0)", "equivalent_wavevectors": 4, "frequency_cm-1": 20, "speed_km_per_s": 3.0, "lifetime_ps": 21, "percent_of_heat": 3.4}, {"branch": 1, "at": "q = (1/9, 0, 1/5)", "equivalent_wavevectors": 8, "frequency_cm-1": 16, "speed_km_per_s": 1.8, "lifetime_ps": 36, "percent_of_heat": 3.3}, {"branch": 2, "at": "q = (1/9, 0, 0)", "equivalent_wavevectors": 4, "frequency_cm-1": 14, "speed_km_per_s": 2.1, "lifetime_ps": 42, "percent_of_heat": 3.3}, {"branch": 3, "at": "q = (0, 0, 1/5)", "equivalent_wavevectors": 2, "frequency_cm-1": 22, "speed_km_per_s": 3.4, "lifetime_ps": 30, "percent_of_heat": 3.0}, {"branch": 3, "at": "q = (1/9, 0, 1/5)", "equivalent_wavevectors": 8, "frequency_cm-1": 30, "speed_km_per_s": 3.1, "lifetime_ps": 8.4, "percent_of_heat": 2.4}, {"branch": 2, "at": "q = (1/9, 1/9, 1/5)", "equivalent_wavevectors": 8, "frequency_cm-1": 22, "speed_km_per_s": 1.9, "lifetime_ps": 22, "percent_of_heat": 2.1}, {"branch": 3, "at": "q = (1/9, 1/9, 0)", "equivalent_wavevectors": 4, "frequency_cm-1": 31, "speed_km_per_s": 3.2, "lifetime_ps": 11, "percent_of_heat": 1.7}, {"branch": 3, "at": "q = (1/9, 1/9, 1/5)", "equivalent_wavevectors": 8, "frequency_cm-1": 37, "speed_km_per_s": 3.0, "lifetime_ps": 6.3, "percent_of_heat": 1.6}], "heat_capacity_weighted_anharmonic_linewidth_percent_of_frequency": 5.3, "that_linewidth_without_four_phonon_scattering_percent": 3.4, "cubic_forces_at_classical_thermal_displacements_percent_of_harmonic": 19, "four_phonon_percent_of_heat_carrying_phonons_scattering": 19, "tunnelling_percent_of_conductivity": 16}, "ground_state": {"method": "r²SCAN", "program": "dft", "energy_above_hull_meV_per_atom": 0, "magnetic_order": "none"}, "notes_on_the_results": {"notes": ["The conductivity would be 43% higher without four-phonon scattering, and 1% lower in the relaxation-time approximation. The rise without four-phonon scattering is more than those collisions' share suggests, partly since it rests on modes with little other scattering, which are sampled coarsely.", "Our own correction for the longest sound waves, which phono3py's mesh samples poorly, gives 9% of the conductivity.", "The grains' walls are taken to scatter every phonon. The conductivity in grains includes 0.24 W/(m K) of tunnelling, which was calculated again with the walls' scattering added to the modes' widths. The values by axis within one grain include tunnelling.", "Tunnelling isn't calculated again for the mean values without four-phonon scattering and with one isotope of each element, but is held at 0.24 W/(m K).", "By the fitted force constants, the lowest optical mode at Γ is 59 cm⁻¹, moving the atoms mostly along c, with 75% of its kinetic energy on Au and 25% on F; and the lowest mode of the waves that double the cell, at the zone-boundary point q = (0, 0, 1), is 49 cm⁻¹, moving the atoms mostly perpendicular to c, with 76% of its kinetic energy on Au and 24% on F. A mode can be low because its atoms are heavy, so these shares needn't show which atom is held most loosely.", "At 300 K its phonons are strongly damped. Heat then also shifts their frequencies, which is left out, and can change the value by a third or more.", "A separate calculation of its harmonic spectrum, by frozen waves, found no imaginary mode at its own wavevectors.", "The remaining notes are on the crystal's structure and ground state.", "Learned potentials relaxed some other structures of this formula and put them higher, and DFT didn't calculate them, so one may still be lower."]}, "run_times": {"this_property": ["Drawing of randomly displaced supercells: 1 s on 4 vCPUs (AMD EPYC).", "r²SCAN single point, 28 runs: from 8 s to 22 s (both of those: 60 atoms, 6 k-points) on 16 vCPUs, summing to 5.3 min.", "r²SCAN single point, 52 runs: from 8 s (36 atoms, 4 k-points) to 35 s (48 atoms, 2×2×2 k-mesh) on 4 vCPUs (AMD EPYC), summing to 17 min.", "r²SCAN DFPT permittivity and Born charges with their ground state (12 atoms, 5×5×5 k-mesh, further k-points of its own for the field's response): 11 s on 16 vCPUs (AMD EPYC).", "phono3py and FourPhonon, phonon Boltzmann transport with three-phonon scattering and randomly sampled four-phonon processes, after a fit of force constants to given forces (12 atoms, 810 three-phonon q-points): 5.0 min on 16 vCPUs (AMD EPYC).", "Together these used 3.9 vCPU-hours."]}}